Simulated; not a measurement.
{"formula": "ZrMo2", "space_group": "Fd-3m", "property": "magnetic order and moments", "units": {"net spin moment": "μB per formula unit"}, "notes": ["The measured volume is a single paper's, mostly at room temperature, and other papers' can differ from it by 1 or 2%.", "A ground state's magnetic order is among collinear orders.", "A ground state's net spin moment is of the spins alone.", "A hybrid's magnetic order is among a few collinear orders from r²SCAN's search.", "The starting structure is a measured one from the Crystallography Open Database, with 6 atoms in the primitive cell.", "Each ground state has the lowest of a few collinear magnetic orders, which needn't be the real crystal's.", "A method without structure_from relaxed the crystal itself. Its time sums all of its runs on this crystal, with any search of magnetic orders. A method with structure_from starts from that ground state, whose runs its time leaves out, and so does one with relaxed_again_from, which then relaxes the crystal by its own method. Runs on elements and free atoms, which many crystals share, are mostly left out too. Machines differ, so like runs' times can differ severalfold. K-points are counted before symmetry."], "calculated": {"the local density approximation": [{"method": "LDA", "program": "our DFT code", "values": {"magnetic order": "none", "net spin moment": 0.0}, "volume_above_measured_percent": -4.0, "vCPU_hours": 0.024, "longest_run": "Our DFT code, LDA relaxation (6 atoms, 7×7×7 k-mesh, 4 steps): 6 s on 4 vCPUs (AMD EPYC)"}], "GGAs": [{"method": "BLYP", "program": "our DFT code", "values": {"magnetic order": "none", "net spin moment": 0.0}, "volume_above_measured_percent": 4.6, "vCPU_hours": 0.028, "longest_run": "Our DFT code, BLYP relaxation (6 atoms, 7×7×7 k-mesh, 6 steps): 7 s on 4 vCPUs (AMD EPYC)"}, {"method": "PBE", "program": "VASP 6.6.1", "values": {"magnetic order": "none", "net spin moment": 0.0}, "volume_above_measured_percent": 0.9}, {"method": "PBE", "program": "our DFT code", "values": {"magnetic order": "none", "net spin moment": 0.0}, "volume_above_measured_percent": 1.0, "vCPU_hours": 0.026, "longest_run": "Our DFT code, PBE relaxation (6 atoms, 7×7×7 k-mesh, 4 steps): 5 s on 4 vCPUs (AMD EPYC)"}, {"method": "PBEsol", "program": "our DFT code", "values": {"magnetic order": "none", "net spin moment": 0.0}, "volume_above_measured_percent": -2.1, "vCPU_hours": 0.026, "longest_run": "Our DFT code, PBEsol relaxation (6 atoms, 7×7×7 k-mesh, 5 steps): 7 s on 4 vCPUs (AMD EPYC)"}, {"method": "PBEsol", "program": "VASP 6.6.1", "values": {"magnetic order": "none", "net spin moment": 0.0}, "volume_above_measured_percent": -2.2}, {"method": "revPBE", "program": "our DFT code", "values": {"magnetic order": "none", "net spin moment": 0.0}, "volume_above_measured_percent": 2.2, "vCPU_hours": 0.033, "longest_run": "Our DFT code, revPBE relaxation (6 atoms, 7×7×7 k-mesh, 5 steps): 9 s on 4 vCPUs (Intel Xeon)"}, {"method": "RPBE", "program": "our DFT code", "values": {"magnetic order": "none", "net spin moment": 0.0}, "volume_above_measured_percent": 2.6, "vCPU_hours": 0.029, "longest_run": "Our DFT code, RPBE relaxation (6 atoms, 7×7×7 k-mesh, 5 steps): 7 s on 4 vCPUs (AMD EPYC)"}], "GGAs with dispersion forces": [{"method": "BEEF-vdW", "program": "VASP 6.6.1", "values": {"magnetic order": "none", "net spin moment": 0.0}, "volume_above_measured_percent": 1.3}, {"method": "optB86b-vdW", "program": "VASP 6.6.1", "values": {"magnetic order": "none", "net spin moment": 0.0}, "volume_above_measured_percent": -0.9}, {"method": "optB88-vdW", "program": "VASP 6.6.1", "values": {"magnetic order": "none", "net spin moment": 0.0}, "volume_above_measured_percent": 0.5}, {"method": "PBE+D3", "program": "our DFT code", "values": {"magnetic order": "none", "net spin moment": 0.0}, "volume_above_measured_percent": -2.0, "vCPU_hours": 0.032, "longest_run": "Our DFT code, PBE+D3 relaxation (6 atoms, 7×7×7 k-mesh, 5 steps): 9 s on 4 vCPUs (Intel Xeon)"}, {"method": "rev-vdW-DF2", "program": "VASP 6.6.1", "values": {"magnetic order": "none", "net spin moment": 0.0}, "volume_above_measured_percent": -0.7}, {"method": "revPBE+D3", "program": "our DFT code", "values": {"magnetic order": "none", "net spin moment": 0.0}, "volume_above_measured_percent": -3.5, "vCPU_hours": 0.032, "longest_run": "Our DFT code, revPBE+D3 relaxation (6 atoms, 7×7×7 k-mesh, 6 steps): 10 s on 4 vCPUs (Intel Xeon)"}, {"method": "rVV10", "program": "VASP 6.6.1", "values": {"magnetic order": "none", "net spin moment": 0.0}, "volume_above_measured_percent": 3.0}, {"method": "vdW-DF-cx", "program": "VASP 6.6.1", "values": {"magnetic order": "none", "net spin moment": 0.0}, "volume_above_measured_percent": -1.8}, {"method": "vdW-DF2", "program": "VASP 6.6.1", "values": {"magnetic order": "none", "net spin moment": 0.0}, "volume_above_measured_percent": 6.7}, {"method": "vdW-DF3-opt2", "program": "VASP 6.6.1", "values": {"magnetic order": "none", "net spin moment": 0.0}, "volume_above_measured_percent": -1.0}], "meta-GGAs": [{"method": "LAK", "program": "VASP 6.6.1", "values": {"magnetic order": "none", "net spin moment": 0.0}, "volume_above_measured_percent": 4.3}, {"method": "MS2", "program": "VASP 6.6.1", "values": {"magnetic order": "none", "net spin moment": 0.0}, "volume_above_measured_percent": -0.8}, {"method": "OFR2", "program": "VASP 6.6.1", "values": {"magnetic order": "none", "net spin moment": 0.0}, "volume_above_measured_percent": -1.1}, {"method": "revTPSS", "program": "VASP 6.6.1", "values": {"magnetic order": "none", "net spin moment": 0.0}, "volume_above_measured_percent": -1.3}, {"method": "r²SCAN", "program": "our DFT code", "values": {"magnetic order": "none", "net spin moment": 0.0}, "volume_above_measured_percent": 0.4, "vCPU_hours": 0.082, "longest_run": "Our DFT code, r²SCAN single point (6 atoms, 7×7×7 k-mesh, spin-polarised, light settings): 24 s on 4 vCPUs (Intel Xeon Platinum 8175M)"}, {"method": "r²SCAN", "program": "VASP 6.6.1", "values": {"magnetic order": "none", "net spin moment": 0.0}, "volume_above_measured_percent": 0.2}, {"method": "r²SCAN", "program": "ABINIT 10.8.3", "values": {"magnetic order": "none", "net spin moment": 0.0}, "volume_above_measured_percent": 0.4}, {"method": "r²SCAN+D3", "program": "our DFT code", "values": {"magnetic order": "none", "net spin moment": 0.0}, "volume_above_measured_percent": -1.0, "vCPU_hours": 0.056, "longest_run": "Our DFT code, r²SCAN+D3 relaxation (6 atoms, 7×7×7 k-mesh, 5 steps): 13 s on 4 vCPUs (Intel Xeon)"}, {"method": "r²SCAN+D4", "program": "our DFT code", "values": {"magnetic order": "none", "net spin moment": 0.0}, "volume_above_measured_percent": -0.2, "vCPU_hours": 0.042, "longest_run": "Our DFT code, r²SCAN+D4 relaxation (6 atoms, 7×7×7 k-mesh, 5 steps): 11 s on 4 vCPUs (AMD EPYC)"}, {"method": "r²SCAN+rVV10", "program": "our DFT code", "values": {"magnetic order": "none", "net spin moment": 0.0}, "volume_above_measured_percent": -0.3, "vCPU_hours": 0.073, "longest_run": "Our DFT code, r²SCAN+rVV10 relaxation (6 atoms, 7×7×7 k-mesh, 5 steps): 20 s on 4 vCPUs (AMD EPYC)"}, {"method": "r²SCAN-L", "program": "VASP 6.6.1", "values": {"magnetic order": "none", "net spin moment": 0.0}, "volume_above_measured_percent": 0.8}, {"method": "SCAN", "program": "VASP 6.6.1", "values": {"magnetic order": "none", "net spin moment": 0.0}, "volume_above_measured_percent": -0.5}], "hybrid functionals": [{"method": "B3LYP", "program": "our DFT code", "qualified_as": {"magnetic order": "with moments that are too faint to trust"}, "values": {"magnetic order": "ferromagnetic", "net spin moment": 0.14}, "volume_above_measured_percent": 2.1, "vCPU_hours": 1.2, "longest_run": "Our DFT code, B3LYP relaxation (6 atoms, 5×5×5 k-mesh, spin-polarised, 5 steps): 1.9 min on 16 vCPUs (AMD EPYC)"}, {"method": "HSE06", "program": "our DFT code", "values": {"magnetic order": "none", "net spin moment": 0.0}, "volume_above_measured_percent": -1.0, "vCPU_hours": 0.61, "longest_run": "Our DFT code, HSE06 relaxation (6 atoms, 5×5×5 k-mesh, 5 steps): 50 s on 16 vCPUs (Intel Xeon)"}, {"method": "HSE06", "program": "VASP 6.6.1", "qualified_as": {"magnetic order": "with moments that are too faint to trust"}, "values": {"magnetic order": "ferromagnetic", "net spin moment": 0.22}, "volume_above_measured_percent": -1.5}, {"method": "HSE06+D3", "program": "our DFT code", "values": {"magnetic order": "none", "net spin moment": 0.0}, "volume_above_measured_percent": -5.0, "vCPU_hours": 0.61, "longest_run": "Our DFT code, HSE06+D3 relaxation (6 atoms, 5×5×5 k-mesh, 6 steps): 52 s on 16 vCPUs (AMD EPYC)"}, {"method": "HSEsol", "program": "our DFT code", "values": {"magnetic order": "none", "net spin moment": 0.0}, "volume_above_measured_percent": -2.9, "vCPU_hours": 0.78, "longest_run": "Our DFT code, HSEsol relaxation (6 atoms, 5×5×5 k-mesh, 5 steps): 50 s on 16 vCPUs (AMD EPYC)"}, {"method": "PBE0", "program": "our DFT code", "qualified_as": {"magnetic order": "with moments that are too faint to trust"}, "values": {"magnetic order": "ferromagnetic", "net spin moment": 0.14}, "volume_above_measured_percent": -0.9, "vCPU_hours": 1.0, "longest_run": "Our DFT code, PBE0 relaxation (6 atoms, 5×5×5 k-mesh, spin-polarised, 5 steps): 85 s on 16 vCPUs (AMD EPYC)"}, {"method": "r²SCAN0", "program": "our DFT code", "qualified_as": {"magnetic order": "with moments that are too faint to trust"}, "values": {"magnetic order": "ferromagnetic", "net spin moment": 0.14}, "volume_above_measured_percent": -1.1, "vCPU_hours": 1.3, "longest_run": "Our DFT code, r²SCAN0 relaxation (6 atoms, 5×5×5 k-mesh, spin-polarised, 5 steps): 1.9 min on 16 vCPUs (AMD EPYC)"}, {"method": "r²SCANh", "program": "our DFT code", "qualified_as": {"magnetic order": "with moments that are too faint to trust"}, "values": {"magnetic order": "ferromagnetic", "net spin moment": 0.13}, "volume_above_measured_percent": -0.3, "vCPU_hours": 0.89, "longest_run": "Our DFT code, r²SCANh relaxation (6 atoms, 5×5×5 k-mesh, spin-polarised, 4 steps): 87 s on 16 vCPUs (AMD EPYC)"}]}, "without_a_value": [{"methods": ["AM05 in VASP"], "why": "It gave no result. The electrons did not reach self-consistency."}, {"methods": ["PBE+U in our DFT code"], "why": "Our set-up doesn't run it: PBE+U's Hubbard U and elements' energies were fitted to oxides, and don't hold in an alloy."}]}